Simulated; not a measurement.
{"formula": "SnSe", "space_group": "Pnma", "property": "relaxed structure and ground state", "method": {"name": "r²SCAN", "program": "ABINIT 10.8.3", "in_general": "The crystal is relaxed with density functional theory in ABINIT, a plane-wave PAW code, using r²SCAN, a meta-GGA functional, with spin. DFT starts from a learned potential's guess (PET-MAD or PET-OMat) where that lies near the starting structure, and from the starting structure too where the guess goes far. A few collinear magnetic orders are tried wherever a moment survives, and the relaxation keeps the starting symmetry unless such an order lowers it. All this is at 0 K, for perfectly ordered crystals, without zero-point energy, spin–orbit coupling, a Hubbard U or long-range dispersion forces. ABINIT's PAW files are the JTH set, which was made with PBE."}, "structure": {"cell": {"a": 11.655, "b": 4.12, "c": 4.704}, "sites": [["Sn", "4c", 0.1196, 0.25, 0.1249], ["Se", "4c", 0.3521, 0.25, 0.0119]], "relaxed_in": "r²SCAN", "starting_structure": "a calculated one from the Materials Project", "before_relaxation": {"space_group": "Pnma", "cell": {"a": 11.664, "b": 4.126, "c": 4.701}, "sites": [["Sn", "4c", 0.1188, 0.25, 0.1234], ["Se", "4c", 0.3514, 0.25, 0.0092]]}}, "values": {"volume_Å3_per_atom": 28.24, "density_g_per_cm3": 5.81, "formation_energy_eV_per_atom": -0.455, "band_gap_eV": 1.0, "least_direct_gap_eV": 1.33, "magnetic_order": "none"}, "notes_on_the_results": {"notes": ["Relaxed SnSe: space group Pnma, 8 atoms in the primitive cell, 28.24 Å³ per atom, 5.81 g/cm³", "Neighbours: Sn has 3 Se (1 at 2.76 and 2 at 2.77 Å) [SnSe₃ trigonal pyramid]. Se has 3 Sn (1 at 2.76 and 2 at 2.77 Å). The shortest Sn–Sn distance is 3.66 Å.", "The strongest bonds, judged by their lengths, form layers, and the shortest contact between those is Sn–Se at 3.56 Å.", "Formation energy: −0.455 eV per atom, from grey Sn (space group Fd-3m) and trigonal Se (space group P3_121).", "Magnetism: no moments survive from a start with parallel spins.", "Band gap (r²SCAN): 1.00 eV, indirect, from a point near k = (0, 0, 0.3) to a point near k = (0, 0.34, 0). The least direct gap is 1.33 eV, at a point near k = (0, 0.32, 0). Here k is in the reciprocal axes of the conventional cell."]}, "run_times": {"this_calculation": ["ABINIT, r²SCAN single point (8 atoms, 24 k-points, spin-polarised, light settings): 2.7 min on 16 vCPUs (AMD EPYC).", "The learned potential PET-OMat, finite-difference Hessian to precondition DFT's relaxation, 2 runs (8 atoms): 11 to 12 s each on 4 vCPUs.", "ABINIT, r²SCAN relaxation, 2 runs (8 atoms): 7.7 min (24 k-points, 5 steps) and 10 min (100 k-points, 4 steps) on 16 vCPUs (AMD EPYC).", "ABINIT, r²SCAN single point with band energies (8 atoms, 40 k-points, bands at 166 k-points): 3.3 min on 16 vCPUs (Intel Xeon).", "Together these used 6.4 vCPU-hours."]}}